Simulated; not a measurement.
{"material": "amorphous SiO₂/largely crystalline HfO₂ with an oxide layer of 75% Tl and 25% La", "family": "dipole layers between amorphous silica and largely crystalline hafnia", "design": {"dopant": "Tl", "codopant": "La", "share": 25}, "added_cations_1e14_per_cm2": {"La": 1.81, "Tl": 5.44}, "method": "Learned potentials made this structure. NEP89 quenched the two films, and PET-MAD relaxed them, and then, with every mass set to 25 u, melted the middle of the stack at 5000 K, held it at 3200 K for 4.5 ps, cooled it to 1400 K in 9 ps and then to 100 K, and relaxed it. r²SCAN at 500 eV (PAW, Γ point, dipole correction) then relaxed it for up to 12 steps, towards 0.12 eV/Å. Atoms tagged 0 stayed where the potentials put them, and those tagged 2 moved as one body. The undoped stacks' and crystalline oxides' values were calculated beforehand in the DFT code, with the same PAW files. A threshold shift is the vacuum step of a blank, which is the same stack with a layer of HfO₂, less this stack's.", "check_against_measurements": "This method missed its check: for six elements, differences between mean shifts were 0.32 V off, where 0.25 was allowed and predicting no change gives 0.44. That supports a large change's direction, and not its size. The other quantities are unchecked. No measured shift was compared for Tl.", "limits": "There is no silicon channel, gate metal or fixed charge, and the layer was put at the interface by hand. The potentials have no explicit long-range electrostatics. PET-MAD's energies favour large dipoles more than r²SCAN's do, so it probably exaggerates differences between layers. The slab's free faces can set its gap. The melt's height is fixed by an assumed volume for each oxide, which the added thickness mostly repeats.", "note": "This is one small glass. Its step scatters from glass to glass by 0.6 to 1.2 V, depending on the layer, so only the mean of many is a prediction. A state's shares are as the DFT code divides it among the atoms, and another division would give other shares.", "zero_of_the_shifts": "The blank only adds HfO₂ to HfO₂, which should shift nothing, yet its vacuum step lies 0.26 ± 0.05 V from that of the stack with no layer, for an unknown cause. So the zero of these shifts is unsure by about that much, and those from the blank were mostly more negative than the measured ones.", "threshold_shift_of_all_cells_V": {"mean": -1.09, "standard_error": 0.087, "cells": 125, "mean_from_the_stack_with_no_layer": -0.82}, "r2SCAN": {"vacuum_step_hafnia_less_silica_eV": -0.446, "slab_gap_eV": 3.31, "highest_filled_state_shares": {"Si": 0.01, "O": 0.67, "Hf": 0.02, "Tl": 0.29, "La": 0.01}, "lowest_empty_state_shares": {"Si": 0.0, "O": 0.35, "Hf": 0.1, "Tl": 0.51, "La": 0.05}, "threshold_shift_V": -1.082, "largest_force_left_eV_per_angstrom": 0.102, "dopants": {"La": {"effective_coordination_number": 4.53, "oxygen_bond_angstrom": 2.344, "share_of_its_oxygens_on_Si": 0.5, "share_of_its_oxygens_on_Hf": 0.6}, "Tl": {"effective_coordination_number": 2.9, "oxygen_bond_angstrom": 2.593, "share_of_its_oxygens_on_Si": 0.31, "share_of_its_oxygens_on_Hf": 0.81}}, "Si_O_Si_bridges": 45, "oxygens_on_one_Si": 6, "O_O_bonds": 0}, "structure_from_the_learned_potentials": {"cell_angstrom": [10.5, 10.5, 29.0], "elements": "Si O O O O O O O O O Si O Si O O Si Si Si O O O O Si O O O O O Si O O Si O O O Si Si O O O O O O O O Si O Si O O Si Si Si O Si Si Si Si O O Si O O Si O O O Si O O Si O O O Hf Hf Hf O O Hf Hf O O O O Hf O O O Hf O O Hf O O O Hf O O Hf Hf Hf O Hf O O O O Hf O Hf O O O Hf Hf O O O O Hf O Hf O Hf O O O O Hf O O O O O O O Hf O O O O Hf Hf O O Tl Tl O La O O O La Tl Tl Tl Tl", "tags": "10111111100010110000100100100100111111000100100010111111100011001100011121121111111122221112121212122121122122222111212221212212122211211121122211111111111111", "positions_angstrom": [[6.763, 4.178, 11.236], [1.604, 3.578, 8.52], [8.885, 1.54, 9.717], [0.736, 2.613, 10.738], [7.411, 5.546, 11.861], [8.166, 9.581, 9.596], [7.332, 0.4, 11.649], [6.278, 4.513, 9.721], [5.645, 9.242, 10.346], [5.848, 6.997, 8.883], [1.526, 3.075, 6.987], [8.261, 9.441, 5.256], [8.457, 1.532, 11.288], [1.726, 1.472, 6.921], [9.754, 6.703, 11.801], [0.705, 6.745, 11.019], [8.939, 3.014, 5.902], [4.393, 4.19, 6.929], [9.164, 0.213, 7.379], [5.529, 4.785, 5.87], [3.893, 0.54, 10.695], [5.599, 0.946, 6.084], [9.341, 0.075, 5.761], [1.729, 7.069, 12.166], [7.541, 5.536, 7.44], [2.897, 3.779, 6.323], [4.382, 0.982, 15.88], [0.413, 10.182, 5.499], [8.28, 0.438, 8.699], [0.882, 5.258, 10.373], [4.138, 5.215, 8.162], [7.196, 8.347, 5.888], [2.998, 3.755, 10.901], [7.569, 8.194, 11.748], [0.915, 10.458, 10.178], [0.782, 1.111, 11.324], [1.485, 9.149, 9.354], [5.401, 3.818, 12.037], [1.435, 9.415, 7.739], [3.192, 10.084, 5.851], [8.231, 4.339, 5.198], [9.809, 1.099, 12.107], [5.116, 2.912, 7.625], [6.744, 0.899, 8.414], [8.349, 6.712, 9.651], [7.1, 5.345, 5.88], [7.702, 2.66, 6.925], [7.386, 6.855, 8.384], [3.029, 8.82, 9.743], [7.171, 6.848, 5.2], [1.582, 3.832, 10.105], [5.102, 5.65, 9.385], [3.49, 0.302, 12.29], [7.85, 3.016, 11.558], [4.298, 9.827, 9.674], [8.259, 6.8, 11.26], [7.14, 9.484, 10.854], [1.708, 10.411, 6.483], [7.702, 8.119, 7.417], [9.097, 1.572, 5.11], [5.401, 0.857, 14.576], [3.532, 5.142, 13.261], [4.488, 10.1, 8.08], [6.295, 1.896, 7.222], [0.643, 7.84, 9.802], [3.485, 9.309, 12.832], [5.653, 8.899, 5.906], [4.717, 10.113, 6.471], [10.487, 3.394, 6.413], [1.967, 0.95, 12.414], [3.98, 4.663, 11.828], [4.356, 5.91, 10.794], [4.708, 6.0, 23.89], [10.213, 0.822, 17.397], [7.106, 0.614, 19.606], [6.146, 9.504, 22.363], [0.137, 0.661, 19.291], [6.088, 6.016, 20.292], [4.548, 1.122, 13.219], [5.437, 10.171, 17.046], [5.314, 7.785, 19.467], [0.1, 7.837, 18.55], [8.897, 3.437, 18.637], [1.023, 6.055, 20.335], [2.266, 6.002, 23.838], [0.896, 2.503, 22.358], [9.958, 9.502, 23.89], [5.032, 0.753, 22.072], [3.625, 9.03, 19.87], [7.104, 4.405, 19.394], [1.043, 9.554, 20.293], [10.28, 7.753, 22.075], [8.847, 7.783, 19.797], [5.033, 7.752, 22.076], [3.579, 6.518, 19.401], [10.282, 4.253, 22.074], [10.434, 7.215, 16.548], [2.266, 2.503, 23.831], [5.109, 4.171, 18.724], [8.812, 4.251, 23.467], [6.149, 2.502, 22.368], [0.044, 4.414, 19.477], [9.958, 6.002, 23.889], [8.945, 4.333, 16.735], [7.162, 4.921, 17.371], [5.032, 4.251, 22.075], [2.308, 0.75, 21.876], [0.046, 5.227, 17.584], [0.897, 6.003, 22.364], [2.266, 9.506, 23.836], [3.56, 4.25, 23.464], [7.517, 2.505, 23.846], [7.56, 4.248, 21.883], [5.07, 0.652, 18.766], [3.587, 4.336, 19.956], [1.984, 7.764, 19.759], [7.56, 0.758, 21.883], [0.391, 2.453, 20.219], [7.559, 7.752, 21.882], [4.707, 9.502, 23.887], [3.56, 0.751, 23.461], [4.964, 8.324, 17.537], [6.146, 6.001, 22.366], [8.874, 5.752, 19.86], [3.561, 7.751, 23.465], [7.516, 9.506, 23.836], [6.678, 1.833, 14.636], [2.31, 4.254, 21.877], [8.904, 10.082, 19.722], [8.811, 7.752, 23.466], [9.96, 2.501, 23.887], [10.28, 0.752, 22.072], [2.03, 4.057, 18.84], [6.102, 9.916, 15.029], [4.707, 2.5, 23.89], [6.726, 2.507, 20.177], [3.794, 2.466, 20.471], [3.433, 0.618, 19.952], [7.517, 6.003, 23.838], [9.385, 8.752, 15.831], [2.11, 0.789, 18.535], [2.309, 7.752, 21.881], [0.897, 9.502, 22.362], [8.812, 0.752, 23.466], [1.675, 7.46, 15.754], [7.323, 7.786, 18.714], [7.376, 7.499, 14.959], [4.722, 5.576, 16.856], [6.198, 9.477, 20.333], [8.65, 0.603, 15.699], [9.325, 5.893, 15.437], [7.261, 0.332, 17.555], [9.247, 2.912, 15.423], [3.065, 7.362, 13.876], [6.443, 4.097, 14.512], [2.23, 2.835, 16.82], [1.636, 10.233, 16.05], [0.021, 4.296, 13.687]]}, "structure_after_r2SCAN": {"cell_angstrom": [10.5, 10.5, 29.0], "elements": "Si O O O O O O O O O Si O Si O O Si Si Si O O O O Si O O O O O Si O O Si O O O Si Si O O O O O O O O Si O Si O O Si Si Si O Si Si Si Si O O Si O O Si O O O Si O O Si O O O Hf Hf Hf O O Hf Hf O O O O Hf O O O Hf O O Hf O O O Hf O O Hf Hf Hf O Hf O O O O Hf O Hf O O O Hf Hf O O O O Hf O Hf O Hf O O O O Hf O O O O O O O Hf O O O O Hf Hf O O Tl Tl O La O O O La Tl Tl Tl Tl", "tags": "10111111100010110000100100100100111111000100100010111111100011001100011121121111111122221112121212122121122122222111212221212212122211211121122211111111111111", "positions_angstrom": [[6.736, 4.201, 11.247], [1.604, 3.578, 8.52], [8.888, 1.542, 9.703], [0.727, 2.627, 10.717], [7.43, 5.556, 11.859], [8.147, 9.581, 9.588], [7.32, 0.416, 11.63], [6.255, 4.53, 9.727], [5.616, 9.266, 10.35], [5.848, 6.997, 8.883], [1.526, 3.075, 6.987], [8.261, 9.441, 5.256], [8.437, 1.556, 11.272], [1.726, 1.472, 6.921], [9.753, 6.781, 11.779], [0.679, 6.78, 10.954], [8.939, 3.014, 5.902], [4.393, 4.19, 6.929], [9.164, 0.213, 7.379], [5.529, 4.785, 5.87], [3.875, 0.624, 10.614], [5.599, 0.946, 6.084], [9.341, 0.075, 5.761], [1.748, 7.151, 12.041], [7.541, 5.536, 7.44], [2.897, 3.779, 6.323], [4.41, 1.692, 15.698], [0.413, 10.182, 5.499], [8.28, 0.438, 8.699], [0.819, 5.279, 10.33], [4.138, 5.215, 8.162], [7.196, 8.347, 5.888], [2.952, 3.837, 10.934], [7.534, 8.204, 11.73], [0.873, 10.471, 10.167], [0.758, 1.131, 11.312], [1.463, 9.169, 9.353], [5.367, 3.928, 12.055], [1.435, 9.415, 7.739], [3.192, 10.084, 5.851], [8.231, 4.339, 5.198], [9.79, 1.137, 12.1], [5.116, 2.912, 7.625], [6.744, 0.899, 8.414], [8.345, 6.715, 9.648], [7.1, 5.345, 5.88], [7.702, 2.66, 6.925], [7.386, 6.855, 8.384], [3.004, 8.854, 9.758], [7.171, 6.848, 5.2], [1.554, 3.863, 10.106], [5.09, 5.664, 9.389], [3.522, 0.432, 12.228], [7.816, 3.029, 11.5], [4.276, 9.855, 9.673], [8.248, 6.823, 11.257], [7.114, 9.5, 10.844], [1.708, 10.411, 6.483], [7.702, 8.119, 7.417], [9.097, 1.572, 5.11], [5.425, 1.397, 14.413], [3.52, 5.285, 13.266], [4.488, 10.1, 8.08], [6.295, 1.896, 7.222], [0.602, 7.856, 9.726], [3.666, 9.452, 12.784], [5.653, 8.899, 5.906], [4.717, 10.113, 6.471], [10.487, 3.394, 6.413], [1.954, 0.951, 12.383], [3.945, 4.761, 11.84], [4.327, 5.972, 10.772], [4.641, 6.773, 23.809], [10.208, 1.523, 17.296], [7.047, 1.396, 19.539], [6.08, 10.276, 22.282], [0.091, 1.416, 19.205], [6.022, 6.8, 20.216], [4.519, 1.384, 13.07], [5.383, 10.947, 16.984], [5.254, 8.568, 19.398], [0.068, 8.567, 18.419], [8.808, 4.182, 18.597], [0.977, 6.812, 20.251], [2.199, 6.775, 23.757], [0.829, 3.276, 22.277], [9.892, 10.275, 23.808], [4.965, 1.526, 21.991], [3.565, 9.799, 19.836], [7.028, 5.179, 19.341], [0.954, 10.297, 20.203], [10.214, 8.526, 21.994], [8.808, 8.563, 19.7], [4.966, 8.524, 21.995], [3.523, 7.294, 19.283], [10.215, 5.026, 21.993], [10.378, 7.852, 16.435], [2.199, 3.276, 23.75], [5.03, 4.936, 18.675], [8.746, 5.024, 23.386], [6.083, 3.275, 22.287], [-0.025, 5.174, 19.399], [9.892, 6.775, 23.808], [8.822, 5.029, 16.68], [7.089, 5.714, 17.328], [4.965, 5.024, 21.994], [2.241, 1.523, 21.795], [-0.044, 5.922, 17.492], [0.83, 6.776, 22.282], [2.199, 10.279, 23.755], [3.493, 5.023, 23.383], [7.45, 3.278, 23.764], [7.493, 5.021, 21.802], [5.013, 1.441, 18.695], [3.489, 5.101, 19.893], [1.928, 8.521, 19.674], [7.493, 1.531, 21.802], [0.327, 3.215, 20.134], [7.492, 8.525, 21.801], [4.64, 10.274, 23.806], [3.493, 1.524, 23.38], [4.883, 9.117, 17.486], [6.08, 6.774, 22.284], [8.821, 6.531, 19.783], [3.494, 8.524, 23.384], [7.45, 10.279, 23.755], [6.681, 2.393, 14.298], [2.243, 5.027, 21.796], [8.849, 10.867, 19.631], [8.744, 8.525, 23.384], [9.894, 3.274, 23.806], [10.214, 1.525, 21.99], [1.961, 4.81, 18.745], [6.152, 10.541, 15.041], [4.641, 3.273, 23.809], [6.644, 3.28, 20.118], [3.717, 3.247, 20.424], [3.4, 1.392, 19.896], [7.45, 6.776, 23.757], [9.342, 9.393, 15.721], [2.073, 1.548, 18.485], [2.242, 8.525, 21.8], [0.83, 10.275, 22.281], [8.746, 1.525, 23.385], [1.598, 8.003, 15.587], [7.281, 8.572, 18.632], [7.3, 8.127, 14.927], [4.613, 6.298, 16.838], [6.14, 10.261, 20.251], [8.608, 1.211, 15.636], [9.263, 6.522, 15.333], [7.206, 1.114, 17.49], [9.078, 3.554, 15.419], [3.01, 7.554, 13.795], [6.218, 4.641, 14.533], [2.078, 3.515, 16.758], [1.686, 10.81, 16.047], [-0.038, 4.723, 13.736]]}, "run_times": ["melt and quench of 2 cells with the learned potential PET-MAD, 64 runs (158 atoms): 2,806 to 4,915 s each on 4 vCPUs (AMD EPYC, Intel Xeon).", "r²SCAN relaxation, 125 runs (158 atoms): 82 to 870 s each on 16 vCPUs (AMD EPYC, Intel Xeon).", "HSE06 single point, 4 runs (158 atoms): 416 to 994 s each on 16 vCPUs (AMD EPYC, Intel Xeon)."]}